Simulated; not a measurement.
{"material": "amorphous Ge₂₅P₆Se₆₉", "family": "selector and phase-change alloys", "design": {"base": "Se", "second": "P", "second_percent": 6, "third": "Ge", "third_percent": 25, "fourth": null, "fourth_percent": 0}, "nominal_atomic_percent": {"Ge": 25.0, "P": 6.0, "Se": 69.0}, "method": "One cell of this glass, which learned potentials quenched from the melt and DFT then relaxed. One cell's values scatter about the glass's. The melts were cooled under a load, which was chosen to bring six trial glasses near their measured densities. So fast a quench leaves more disorder than a real glass has, and the composition may really crystallise or unmix. VASP then calculated the cells in r²SCAN+rVV10 at one k-point, without spin. A cell counts as relaxed if no force is over 0.15 eV/Å. A learned potential proposes how the ions follow a strain or a field, and directions in which it slides are pinned. That can leave one cell's modulus a fifth too high. The moduli are Voigt's averages, an upper bound. Neighbours are counted within 0.4 Å of the sum of their covalent radii but not across four-membered rings, and their means are over the atoms. The mean bond length averages each kind of bond's median. The formation energy is from the elements' crystals and molecules, whose runs had their own cutoff and k-meshes, with no correction. The electrons' responses are plain r²SCAN's. The spectrum is of independent electrons on a finer mesh, with the empty bands raised by HSE06's shift. Tauc's line is fitted where α is 100,000 to 400,000 per cm. The index is at 1550 nm, from that spectrum alone. The index leaves out the defects' absorption, below the Tauc gap or under 0.25 eV in r²SCAN. A nearly gapless cell's index can be a fifth from the others'.", "check_against_measurements": {"summary": "Against measurements on chalcogenide films and glasses, this method's mean error, and its root-mean-square error in a change, were: density 3% low and 4% (32 cases, and 1 with no value); Young's modulus 14% low and 20% (32 cases); index 7% high and 11% (18 cases); dielectric constant κ 4% high and 24% (8 cases, and 2 with no value); Tauc gap 22% low and 29% (27 cases). Over amorphous materials of all sorts, they were 1% high and 2% for 50 bond lengths, and 1% high and 13% for 53 coordination numbers. Between like materials the Tauc gap did no better than predicting no change. There were too few cases to judge dielectric constant κ. No formation energy or thermal conductivity was compared.", "properties": {"density": {"bar": "met", "least_change_taken_as_resolved": "10%"}, "Young's modulus": {"bar": "missed, with an error in a change of 20%, against a bar of 13% and 44% for predicting no change", "least_change_taken_as_resolved": "22%"}, "refractive index": {"bar": "missed, with an error in a change of 11%, against a bar of 3.5% and 22% for predicting no change", "least_change_taken_as_resolved": "13%"}, "mean bond length": {"bar": "missed, with an error in a change of 2.7% among films, against a bar of 2% and 22% for predicting no change", "least_change_taken_as_resolved": "4%"}, "mean coordination number": {"bar": "missed, with an error in a change of 13% (15% among films), against a bar of 10% and 69% for predicting no change", "least_change_taken_as_resolved": "17%"}}, "failed": {"Tauc gap, between like materials": "an error in a change of 29%, against a bar of 9% and 24% for predicting no change"}}, "atoms_in_the_cell": {"Ge": 25, "P": 6, "Se": 69}, "density_g_per_cm3": 4.068, "youngs_modulus_gpa": 14.633, "mean_coordination": 2.56, "mean_bond_length_angstrom": 2.368, "formation_energy_ev_per_atom": -0.145, "static_dielectric_constant": 8.442, "refractive_index": 2.475, "tauc_gap_ev": 1.665, "bulk_modulus_gpa": 10.966, "shear_modulus_gpa": 5.727, "electronic_dielectric_constant": 6.052, "hse06_gap_between_levels_at_gamma_ev": 1.864, "failures": [], "structure_from_the_learned_potential": {"cubic_cell_side_angstrom": 14.386, "positions_angstrom": {"Ge": [[2.4, 5.882, 11.801], [9.789, 5.692, 11.73], [6.269, 5.82, 0.497], [4.35, 8.476, 13.495], [6.994, 13.487, 6.095], [8.451, 11.86, 8.876], [3.286, 2.13, 6.067], [6.195, 13.18, 2.524], [8.034, 4.787, 2.701], [10.938, 4.855, 4.408], [0.978, 10.494, 4.915], [2.541, 2.473, 12.81], [9.093, 13.516, 1.442], [5.381, 2.751, 8.096], [13.244, 13.693, 5.932], [2.58, 11.152, 12.01], [0.833, 7.911, 7.257], [6.23, 11.001, 11.768], [13.49, 12.111, 12.641], [8.504, 7.092, 5.338], [12.26, 11.539, 1.023], [4.616, 13.957, 13.422], [1.687, 5.004, 7.733], [11.28, 2.867, 12.783], [13.076, 6.156, 12.824]], "P": [[13.87, 8.563, 0.858], [6.584, 9.806, 6.418], [2.746, 4.356, 9.891], [11.87, 12.019, 8.727], [12.443, 2.869, 6.193], [13.859, 12.869, 9.316]], "Se": [[0.451, 1.873, 2.868], [11.364, 7.447, 11.79], [2.622, 2.856, 2.816], [9.959, 4.524, 13.777], [1.137, 3.007, 6.589], [6.411, 12.915, 8.337], [11.168, 13.081, 2.498], [9.444, 0.017, 13.66], [7.66, 2.17, 8.106], [11.94, 0.993, 4.857], [10.322, 4.329, 9.836], [10.592, 7.199, 4.275], [2.152, 9.908, 2.911], [12.212, 11.638, 6.558], [13.206, 4.404, 4.629], [14.01, 0.318, 7.971], [11.439, 11.089, 13.229], [6.174, 3.762, 1.68], [4.305, 10.724, 10.392], [1.814, 2.443, 10.471], [8.66, 7.27, 7.713], [10.18, 2.189, 10.782], [2.669, 10.586, 6.624], [4.989, 4.296, 9.9], [6.622, 13.252, 12.398], [13.355, 3.891, 12.179], [14.176, 2.69, 0.81], [1.341, 9.915, 8.447], [2.601, 4.626, 13.755], [8.867, 10.488, 6.843], [8.172, 6.837, 1.498], [10.149, 13.507, 9.011], [2.854, 6.751, 6.693], [8.278, 10.394, 10.705], [14.064, 6.103, 8.303], [14.363, 12.502, 0.426], [4.018, 0.817, 7.902], [6.539, 4.987, 12.687], [7.713, 0.62, 2.748], [6.458, 8.119, 7.91], [11.552, 1.032, 14.251], [0.542, 7.284, 11.854], [5.228, 12.688, 4.67], [3.558, 1.062, 3.982], [0.952, 1.086, 13.881], [4.824, 1.896, 13.101], [10.342, 3.776, 6.421], [7.615, 1.408, 5.872], [0.369, 10.535, 11.38], [0.304, 12.735, 4.27], [8.956, 12.322, 5.387], [10.059, 3.572, 2.613], [1.161, 7.886, 2.29], [4.151, 13.381, 1.312], [7.656, 6.704, 11.56], [4.731, 3.979, 6.184], [6.468, 9.496, 13.575], [7.689, 11.614, 1.564], [4.3, 7.068, 0.986], [4.051, 7.48, 11.335], [13.219, 14.012, 11.194], [2.635, 13.526, 12.166], [13.898, 8.681, 5.453], [7.455, 5.04, 4.982], [7.089, 8.827, 4.471], [2.799, 10.124, 14.103], [12.422, 9.587, 2.341], [11.582, 10.129, 9.642], [13.055, 6.41, 0.827]]}}, "structure_relaxed_by_dft": {"cubic_cell_side_angstrom": 14.488, "positions_angstrom": {"Ge": [[2.5, 5.769, 11.945], [10.038, 5.777, 11.907], [6.404, 5.769, 0.405], [4.443, 8.44, 13.522], [6.979, 13.613, 6.025], [8.409, 12.021, 8.886], [3.027, 1.665, 5.81], [6.409, 13.194, 2.388], [8.095, 4.745, 2.712], [10.981, 4.878, 4.595], [1.004, 10.683, 5.005], [2.724, 2.383, 12.896], [9.398, 13.647, 1.449], [4.968, 2.741, 7.963], [13.734, 14.173, 6.143], [2.619, 11.12, 12.109], [0.767, 8.243, 7.558], [6.283, 10.987, 11.76], [13.619, 12.122, 12.821], [8.382, 7.049, 5.362], [12.453, 11.625, 1.162], [4.8, 13.931, 13.352], [1.041, 5.099, 7.711], [11.571, 2.954, 12.938], [13.309, 6.265, 13.007]], "P": [[13.984, 8.612, 0.988], [6.645, 9.964, 6.36], [2.547, 4.42, 9.945], [11.836, 12.276, 8.708], [12.473, 3.075, 6.603], [13.75, 12.96, 9.581]], "Se": [[0.354, 2.099, 2.85], [11.624, 7.535, 11.883], [2.604, 2.843, 2.815], [10.204, 4.6, 13.94], [0.709, 1.886, 5.753], [6.342, 13.015, 8.255], [11.442, 13.268, 2.603], [9.743, 0.112, 13.817], [7.313, 2.308, 7.967], [11.863, 1.125, 5.536], [10.472, 4.347, 10.023], [10.503, 7.192, 4.35], [2.09, 10.116, 2.93], [12.398, 12.102, 6.589], [13.263, 4.545, 4.974], [14.445, 0.248, 8.348], [11.57, 11.123, 13.504], [6.328, 3.68, 1.557], [4.305, 10.661, 10.446], [1.828, 2.436, 10.662], [8.489, 7.26, 7.738], [10.43, 2.21, 10.985], [2.813, 10.747, 6.588], [4.82, 4.238, 9.831], [6.8, 13.228, 12.328], [13.559, 4.055, 12.182], [14.427, 2.681, 0.581], [1.497, 10.356, 8.497], [2.902, 4.5, 13.896], [8.927, 10.661, 6.864], [8.278, 6.785, 1.477], [10.049, 13.71, 9.048], [2.58, 6.875, 6.962], [8.313, 10.432, 10.634], [13.903, 6.724, 8.695], [0.092, 12.466, 0.482], [3.809, 0.658, 7.839], [6.707, 5.064, 12.638], [7.886, 0.55, 2.74], [6.403, 8.354, 7.907], [11.885, 1.189, 0.009], [0.796, 7.361, 12.294], [5.328, 12.717, 4.49], [3.719, 0.948, 3.628], [1.167, 0.97, 13.989], [5.02, 1.762, 13.036], [10.3, 3.929, 6.63], [7.427, 1.47, 5.786], [0.376, 10.548, 11.497], [0.372, 12.93, 4.359], [9.015, 12.501, 5.392], [10.139, 3.549, 2.784], [1.21, 8.012, 2.397], [4.383, 13.28, 1.12], [7.915, 6.824, 11.711], [4.01, 3.822, 6.098], [6.522, 9.561, 13.634], [8.014, 11.712, 1.443], [4.449, 7.05, 0.934], [4.125, 7.409, 11.395], [13.128, 14.038, 11.461], [2.744, 13.492, 12.207], [13.996, 8.988, 5.652], [7.246, 5.049, 4.914], [7.163, 8.914, 4.461], [2.856, 10.052, 14.184], [12.573, 9.662, 2.474], [11.482, 10.335, 9.518], [13.119, 6.493, 0.924]]}}, "run_times": ["melt and quench on a learned NEP in LAMMPS, and an anneal on PET-MAD-S 1.6, 6 runs (100 atoms): 729 to 1,016 s each on 4 vCPUs (AMD EPYC, Intel Xeon).", "r²SCAN+rVV10 relaxation in VASP, 6 runs (100 atoms): 513 to 3,297 s each on 16 vCPUs (AMD EPYC, Intel Xeon).", "r²SCAN response to a field in VASP, 4 runs (100 atoms): 1,672 to 2,158 s each on 16 vCPUs (AMD EPYC, Intel Xeon).", "r²SCAN+rVV10 force constants in VASP, 4 runs (100 atoms): 520 to 640 s each on 16 vCPUs (AMD EPYC, Intel Xeon).", "r²SCAN+rVV10 elastic constants in VASP, 6 runs (100 atoms): 613 to 1,649 s each on 16 vCPUs (AMD EPYC).", "HSE06 levels in VASP, 4 runs (100 atoms): 154 to 266 s each on 16 vCPUs (AMD EPYC).", "r²SCAN optical spectrum in VASP, 4 runs (100 atoms): 566 to 1,015 s each on 16 vCPUs (AMD EPYC)."]}